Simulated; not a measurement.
{"formula": "PdCu2AgAu", "space_group": "C2/m", "property": "electric field gradients and quadrupole couplings", "method": {"name": "r²SCAN", "program": "our DFT code", "known_error": "These runs use's own PAW data, which differ from the ground state's."}, "notes": ["The gradients are for atoms at rest. Vzz is the tensor's principal value of largest size. A coupling is the size of eQVzz/h, for the isotope's tabulated quadrupole moment Q (Stone, IAEA, INDC(NDS)-0833, 2021). A site's number counts its element's sites in the structure's order.", "Spin–orbit coupling is left out, which can move the gradients at and beside Au. In our tests it moved some heavy elements' by next to nothing, and Bi's in Bi₂Se₃ by over half."], "values": {"sites": {"Pd": {"Vzz_1e21_V_per_m2": -1.31, "asymmetry": 0.51, "isotope": "105Pd", "quadrupole_coupling_size_MHz": 20.9, "highest_NQR_line_MHz": 5.97}, "Cu1": {"Vzz_1e21_V_per_m2": -1.17, "asymmetry": 0.68, "isotope": "63Cu", "quadrupole_coupling_size_MHz": 6.25, "highest_NQR_line_MHz": 3.35}, "Cu2": {"Vzz_1e21_V_per_m2": 1.14, "asymmetry": 0.01, "isotope": "63Cu", "quadrupole_coupling_size_MHz": 6.08, "highest_NQR_line_MHz": 3.04}, "Ag": {"Vzz_1e21_V_per_m2": 1.41, "asymmetry": 0.5}, "Au": {"Vzz_1e21_V_per_m2": 5.15, "asymmetry": 0.58, "Vzz_axis": "at 49° to its shortest bond (to Cu)", "isotope": "197Au", "quadrupole_coupling_size_MHz": 68.1, "highest_NQR_line_MHz": 35.9}}}, "structure": {"cell": {"a": 8.845, "b": 3.953, "c": 8.361, "beta": 93.72}, "sites": [["Pd", "4i", 0.0626, 0, 0.3575], ["Cu", "4i", 0.1499, 0, 0.0516], ["Cu", "4i", 0.3564, 0, 0.4524], ["Ag", "4i", 0.4478, 0, 0.1482], ["Au", "4i", 0.2453, 0, 0.7474]], "relaxed_in": "r²SCAN", "starting_structure": "a calculated one from the Alexandria database"}, "ground_state": {"method": "r²SCAN", "program": "our DFT code", "energy_above_hull_meV_per_atom": 74, "magnetic_order": "none"}, "notes_on_the_results": {"notes": ["By Löwdin's projections in our DFT code, Au's d orbitals hold 9.76 electrons, and dxy + dx²−y² − (dxz + dyz)/2 − dz² is 0.00, with z along the axis of Vzz. These counts move charge from anions to cations, so they compare only between sites with like neighbours, and to about 0.03 electron. A positive imbalance makes Vzz more positive, but uneven p orbitals, which aren't counted, often outweigh it.", "The gradient at Pd is what is left of large parts that cancel. In our repeats of gradients over 0.3 × 10²¹ V/m² that passed our other checks, our DFT code's and VASP's sizes differed by over a quarter at 3 of 36 sites of Pd.", "The gradient at Au is less sure than the known error says. Those of linear gold(I) were 11 to 38% too small, and those of square-planar gold(III) up to 1.9 mm/s off, most of all where the measured one is near zero.", "At Pd, Cu1, Cu2 and Ag, a coarser mesh of k-points may change the gradient by up to a quarter, or by 0.04 × 10²¹ V/m² where it is small."]}, "run_times": {"this_property": ["Our DFT code, r²SCAN single point with electric field gradients (10 atoms, 2,904 k-points): 1.9 min on 16 vCPUs (Intel Xeon).", "Our DFT code, r²SCAN single point with electric field gradients on a coarser k-mesh as a check (10 atoms, 1,440 k-points): 54 s on 16 vCPUs (Intel Xeon).", "Our DFT code, r²SCAN single point (10 atoms, 648 k-points): 36 s on 16 vCPUs (Intel Xeon).", "Together these used 54 vCPU-minutes."]}}